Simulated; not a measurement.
{"formula": "NbNi2TeSe2", "space_group": "P2_1/m", "property": "relaxed structure and formation energy", "method": {"name": "r²SCAN+rVV10", "program": "dft", "known_error": "On layered crystals in our tests, it missed measured formation enthalpies by 0.08 eV per atom and volumes by 1.9% on average. Its competing phases and elements may have used any of our builds. Put on one zero, their energies agreed within 0.13 meV per atom in nine of ten, but about one magnetic run in fifty ended in another state."}, "notes": ["A learned potential took the relaxation's first steps, and DFT finished it. No distortion of lower symmetry was looked for, except any that an order of spins or orbitals brings, so the crystal may be unstable against one.", "The values with spin–orbit coupling rest on a further run, with no atom moved. All the others leave it out.", "The hull is built from a list of measured and predicted phases of these elements, in the same method. Most of those were relaxed by a learned potential and then loosely by DFT, which in a few left the potential's cell as it was.", "In our tests the cohesive energies of 22 transition metals missed by 0.4 eV per atom on average, and a compound carries its elements' errors in proportion.", "The states at the Fermi level are averaged over about 0.1 eV.", "A label such as Ni1 counts that element's sites, in the structure's order."], "structure": {"cell": {"a": 7.257, "b": 3.524, "c": 10.061, "beta": 106.88}, "sites": [["Ni", "2e", 0.051, 0.25, 0.4328], ["Ni", "2e", 0.5924, 0.25, 0.0914], ["Nb", "2e", 0.2237, 0.25, 0.6963], ["Te", "2e", 0.6049, 0.25, 0.8379], ["Se", "2e", 0.7255, 0.25, 0.4949], ["Se", "2e", 0.9332, 0.25, 0.1823]], "relaxed_in": "r²SCAN+rVV10", "before_relaxation": {"source": "a calculated one from the Open Quantum Materials Database", "space_group": "P2_1/m", "cell": {"a": 7.299, "b": 3.548, "c": 10.233, "beta": 107.11}, "sites": [["Ni", "2e", 0.0539, 0.25, 0.4339], ["Ni", "2e", 0.5977, 0.25, 0.0908], ["Nb", "2e", 0.2199, 0.25, 0.698], ["Te", "2e", 0.6017, 0.25, 0.8386], ["Se", "2e", 0.7221, 0.25, 0.4887], ["Se", "2e", 0.9411, 0.25, 0.1843]]}}, "values": {"formation_energy_eV_per_atom": -0.556, "energy_above_hull_meV_per_atom": 39, "cohesive_energy_eV_per_atom": 4.64, "band_gap_eV": 0.0, "states_at_fermi_level_per_eV_per_atom": 0.37, "unenhanced_sommerfeld_coefficient_mJ_per_K2_per_mol_of_atoms": 0.87, "density_g_per_cm3": 6.69, "volume_Å3_per_atom": 20.52, "magnetic_order": "none", "formation_energy_with_spin_orbit_eV_per_atom": -0.553, "band_gap_with_spin_orbit_eV": 0.0, "states_at_fermi_level_with_spin_orbit_per_eV_per_atom": 0.38, "dimensions_of_bonding": 2, "is_polar": false, "nearest_neighbours_Å": {"Ni–Se": 2.36, "Ni–Te": 2.5, "Ni–Nb": 2.58}, "neighbours": {"Ni1": "4 Se (2 at 2.36, 1 at 2.41 and 1 at 2.61 Å), 2 Ni at 2.46 Å and 3 Nb (1 at 2.58 and 2 at 2.70 Å) [NiSe₄ tetrahedron, uneven bonds, angles 96 to 121°]", "Ni2": "1 Se at 2.38 Å, 3 Te (2 at 2.50 and 1 at 2.58 Å), 2 Ni at 2.62 Å and 2 Nb at 2.79 Å [NiSeTe₃ tetrahedron, angles 90 to 121°]", "Nb": "5 Ni (1 at 2.58, 2 at 2.70 and 2 at 2.79 Å), 4 Se (2 at 2.59 and 2 at 2.71 Å) and 1 Te at 2.72 Å [1 more Se at 3.60 Å]", "Te": "3 Ni (2 at 2.50 and 1 at 2.58 Å) and 1 Nb at 2.72 Å", "Se1": "3 Ni (2 at 2.36 and 1 at 2.61 Å) and 2 Nb at 2.71 Å", "Se2": "2 Ni at 2.38 and 2.41 Å and 2 Nb at 2.59 Å"}, "shortest_distances_of_other_pairs_Å": {"Nb–Nb": 3.52}, "lowest_mixture_of_other_formulas": [{"formula": "NiNb4Se8", "space_group": "P6_3/mmc", "share_of_atoms": 0.542, "formation_energy_eV_per_atom": -0.969, "structure_is_from": "the Materials Project"}, {"formula": "Ni3Te2", "space_group": "R32", "share_of_atoms": 0.417, "formation_energy_eV_per_atom": -0.168, "structure_is_by_analogy": true}, {"formula": "Ni", "share_of_atoms": 0.042}], "energy_above_that_mixture_meV_per_atom": 39}, "notes_on_the_results": {"notes": ["Through its 4 Se, Ni1 shares edges with 2 Ni and 3 Nb, and corners with 3 Ni (Ni–Se–Ni 96 to 115°) and 2 Nb. Through its 3 Te and 1 Se, Ni2 shares edges with 2 Ni and 2 Nb, and corners with 3 Ni (Ni–Te/Se–Ni 90 to 115°) and 1 Nb. Through its 1 Te and 4 Se, Nb shares edges with 5 Ni and 2 Nb, and corners with 3 Ni.", "The strongest bonds, judged by their lengths, form layers, and the shortest contact between those is Se–Se at 3.74 Å.", "The formation energy is relative to ferromagnetic fcc Ni, bcc Nb, trigonal Te and trigonal Se.", "Another structure of this formula, one from OQMD in space group P2_1/m too but with its atoms arranged differently, lies 14 meV per atom below the crystal. That structure has a formation energy of −0.570 eV per atom and 21.1 Å³ per atom, and is listed with 12 atoms in its primitive cell. On its own mesh of k-points, that structure's gap is zero in r²SCAN+rVV10.", "The Ni₃Te₂ in the mixture lies 9 meV per atom below a measured form, which is in space group P2_1/m (COD 1533591).", "No lower state came from starting with parallel or opposed spins."]}, "run_times": {"relaxation_and_ground_state": ["The learned potential PET-OMat, first guess at the structure, which DFT may not use (12 atoms): 9 s on 4 vCPUs (AMD EPYC).", "r²SCAN+rVV10 single point (12 atoms, 48 k-points, spin-polarised): 34 s on 4 vCPUs (Intel Xeon).", "r²SCAN+rVV10 single point, 10 runs (light settings): from 6 s (12 atoms, 140 k-points) to 44 s (24 atoms, 72 k-points, spin-polarised) on 16 vCPUs, summing to 3.5 min.", "r²SCAN+rVV10 relaxation, 2 runs (12 atoms): 35 s (336 k-points, 4 steps) and 40 s (160 k-points, 8 steps) on 16 vCPUs (Intel Xeon).", "r²SCAN+rVV10 single point with band energies (12 atoms, 168 k-points, bands at 270 k-points): 21 s on 16 vCPUs (Intel Xeon).", "r²SCAN+rVV10 single point with density of states (12 atoms, 80 k-points, 640-point k-mesh for the density of states): 17 s on 16 vCPUs (Intel Xeon).", "r²SCAN+rVV10+SOC single point with density of states (12 atoms, 80 k-points, 640-point k-mesh for the density of states): 1.7 min on 16 vCPUs (Intel Xeon).", "Together these used 1.9 vCPU-hours."]}}